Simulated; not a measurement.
{"formula": "NaTlPu2Cl8", "space_group": "P2/m", "property": "relaxed structure and formation energy", "method": {"name": "r²SCAN+rVV10", "program": "dft", "known_error": "On compounds of Pa to Cm in our tests, with or without rVV10, it missed over 50 measured formation enthalpies by 0.07 to 0.08 eV per atom and 147 volumes by 2.2% on average."}, "notes": ["The values with spin–orbit coupling rest on a further run, with no atom moved and the spins started along c. All the others leave it out. With Pa to Cm we haven't tested the coupling's effect on the formation energy against measurement, and it can differ much between functionals and between programs.", "The hull is built from a list of measured and predicted phases of these elements, in the same method. Most of those were relaxed by a learned potential and then loosely by DFT, which in a few left the potential's cell as it was.", "In our tests the cohesive energies of Th to Cm missed by up to 1 eV per atom.", "Without spin–orbit coupling, which lowers free atoms of Tl, Pb, Bi and Po, the cohesive energy is too high.", "The density takes Pu's mass number as 244.", "A label such as Cl1 counts that element's sites, in the structure's order.", "The formation energy is relative to bcc Na, hcp Tl, distorted δ-Pu (not its usual form, antiferromagnetic in r²SCAN+rVV10, unlike the real metal) and Cl₂ molecules.", "Our list of phases has no other structure of this formula, so none was compared.", "A partly filled 5f shell has several states in r²SCAN, and a calculation can end in one that is up to 0.1 eV per atom above the lowest, with another gap and another ranking of the magnetic orders.", "The moments on plutonium are the spins alone, without the orbital moment, which opposes the spin and is usually as large or larger. The real moments on plutonium, and their order, may be quite different, or they may vanish. With five 5f electrons plutonium's real moment is about 1 μB at most, and with six it is zero, so a larger spin here doesn't mean a larger real moment.", "Plutonium has no stable isotope, so this crystal is radioactive.", "With spin–orbit coupling a gap in r²SCAN+rVV10 is usually too narrow, so it needn't be nearer the real one than the gap without.", "r²SCAN+rVV10 can choose the wrong magnetic order, or give one to a crystal that really has none."], "values": {"formation_energy_eV_per_atom": -2.158, "energy_above_hull_meV_per_atom": 92, "cohesive_energy_eV_per_atom": 3.94, "band_gap_eV": 1.09, "gap_is_direct": true, "least_direct_gap_eV": 1.09, "density_g_per_cm3": 4.57, "volume_Å3_per_atom": 30.23, "magnetic_order": "antiferromagnetic", "kind_of_order_is_decided_in_this_method": true, "net_moment_μB_per_formula_unit": 0.0, "formation_energy_with_spin_orbit_eV_per_atom": -2.124, "band_gap_with_spin_orbit_eV": 0.91, "dimensions_of_bonding": 3, "is_polar": false, "nearest_neighbours_Å": {"Pu–Cl": 2.66, "Na–Cl": 2.75, "Tl–Cl": 3.07}, "neighbours": {"Na": "6 Cl (4 at 2.75 and 2 at 3.01 Å) [NaCl₆ octahedron, angles 81 to 99°]", "Tl": "6 Cl (4 at 3.07 and 2 at 3.17 Å) [TlCl₆ octahedron, angles 78 to 102°]", "Pu": "6 Cl (2 at 2.66, 2 at 2.77 and 2 at 2.79 Å) [PuCl₆ octahedron, angles 75 to 102°]", "Cl1": "2 Pu at 2.77 Å and 1 Na at 3.01 Å", "Cl2": "2 Pu at 2.79 Å (105° apart) and 1 Tl at 3.17 Å", "Cl3": "1 Pu at 2.66 Å, 1 Na at 2.75 Å and 1 Tl at 3.07 Å"}, "lowest_mixture_of_other_formulas": [{"formula": "PuCl3", "space_group": "P6_3/m", "share_of_atoms": 0.5, "formation_energy_eV_per_atom": -2.514, "structure_is_from": "the Materials Project"}, {"formula": "Tl2PuCl5", "space_group": "Pnma", "share_of_atoms": 0.333, "formation_energy_eV_per_atom": -1.904, "structure_is_from": "Alexandria"}, {"formula": "NaCl", "space_group": "Fm-3m", "share_of_atoms": 0.167, "formation_energy_eV_per_atom": -2.147, "structure_is_from": "the Materials Project"}], "energy_above_that_mixture_meV_per_atom": 92}, "structure": {"cell": {"a": 6.652, "b": 8.649, "c": 6.32, "beta": 93.87}, "sites": [["Na", "1a", 0, 0, 0], ["Tl", "1b", 0, 0.5, 0], ["Pu", "2l", 0.5, 0.244, 0.5], ["Cl", "2m", 0.2716, 0, 0.6379], ["Cl", "2n", 0.2736, 0.5, 0.6085], ["Cl", "4o", 0.2675, 0.2251, 0.1417]], "relaxed_in": "r²SCAN+rVV10", "before_relaxation": {"source": "a calculated one from the Alexandria database", "space_group": "P2/m", "cell": {"a": 6.72, "b": 8.56, "c": 6.907, "beta": 93.77}, "sites": [["Na", "1a", 0, 0, 0], ["Tl", "1b", 0, 0.5, 0], ["Pu", "2l", 0.5, 0.2447, 0.5], ["Cl", "2m", 0.2884, 0, 0.6486], ["Cl", "2n", 0.2917, 0.5, 0.6332], ["Cl", "4o", 0.2511, 0.2271, 0.1835]]}}, "notes_on_the_results": {"notes": ["DFT reaches this structure both by itself and after a learned potential has taken the relaxation's first steps. No distortion of lower symmetry was looked for, except any that an order of spins or orbitals brings, so the crystal may be unstable against one.", "The lowest orders that were compared lie within 1 meV per magnetic atom of each other, so in this method the crystal would order only below about 10 K, if at all, unless other pairs of spins couple more strongly.", "Through its 6 Cl, Na shares edges with 2 Tl, and corners with 8 Pu. Through its 6 Cl, Tl shares edges with 2 Na, and corners with 8 Pu. Through its 6 Cl, Pu shares edges with 2 Pu, and corners with 4 Na and 4 Tl.", "The band gap is direct, at the zone-boundary point k = (0.5, 0, 0). The conduction bands are as low at the zone-boundary point k = (0.5, 0, −0.5), to within 0.01 eV. r²SCAN puts the filled 5f levels of plutonium too high and the empty ones too low, so the real gap may be much wider than r²SCAN's, as it was by 1.5 to 2 eV in our tests of three dioxides. Here k is in the reciprocal axes of the conventional cell."]}, "run_times": {"relaxation_and_ground_state": ["The learned potential PET-OMat, first guess at the structure, which DFT may not use (12 atoms): 9 s on 4 vCPUs (AMD EPYC).", "r²SCAN+rVV10 single point, 5 runs (12 atoms, spin-polarised): from 63 s (36 k-points, light settings) to 2.0 min (36 k-points) on 4 vCPUs (Intel Xeon), summing to 6.8 min.", "r²SCAN+rVV10 single point, 25 runs (spin-polarised): from 18 s (12 atoms, 60 k-points, light settings) to 2.3 min (24 atoms, 16 k-points, light settings) on 16 vCPUs, summing to 20 min.", "r²SCAN+rVV10 relaxation, 6 runs (12 atoms, spin-polarised): from 46 s (60 k-points, 2 steps) to 7.8 min (60 k-points, 22 steps) on 16 vCPUs (Intel Xeon), summing to 23 min.", "r²SCAN+rVV10 single point with band energies, 3 runs (12 atoms, spin-polarised): from 59 s (24 k-points, bands at 15 k-points) to 1.7 min (108 k-points, bands at 48 k-points) on 16 vCPUs (Intel Xeon), summing to 4.1 min.", "r²SCAN+rVV10+SOC single point with band energies, 2 runs (12 atoms, 24 k-points): 3.9 min (bands at 15 k-points) and 18 min (with a search for the band edges over many further k-points) on 16 vCPUs (Intel Xeon).", "Together these used 19 vCPU-hours."]}}